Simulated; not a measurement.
{"formula": "Li7AuN2", "space_group": "Cmmm", "property": "orbital make-up of the electronic states", "method": {"name": "r²SCAN, with Löwdin's projections of the states", "program": "our DFT code", "known_error": "In our tests on 61 crystals, our DFT code and VASP agreed within 0.05 eV on a centre and 1 point on a share nine times in ten, but another choice of orbitals often changes a share by 10 to 60% of itself, and typically moves a centre by 0.1 eV, or by 0.3 for an early metal's d and 0.7 for a metal's p."}, "notes": ["Our DFT code projects the states on free atoms' orbitals, made orthogonal by Löwdin's method, and our own script averages over energy, so counts and shares are approximate.", "A shell's centre is the mean energy of the middle 80% of its filled states, over all its element's atoms, and its marks are the means around their 10% and 90% points. Its count includes its share of the bonds, so a formally empty shell has one too.", "What a shell has below the lowest energy that is counted, as in the 2s bands of N, O and F, is left out, so its count can be short.", "Energies are from the valence-band top, and states are counted down to −12 eV. A shell may have gaps between its marks, so its centre is a mean and needn't be a level. Weight in a distant band can pull a mark far out, and the centre too.", "The shares of the highest filled and the lowest empty state are means over any states that are degenerate with them. Those within 0.3 eV can differ, since a flatter band nearby can outweigh that state.", "These states are calculated without spin–orbit coupling, which would split Au 5d.", "The remaining notes are on the crystal's structure and ground state.", "The ground state's two gaps alone don't show whether spin–orbit coupling has inverted the bands."], "caution": "The crystal's structure or ground state is in some doubt; see the notes after the results.", "values": {"filled_shells": {"Au 5d": {"electrons_per_atom": 9.9, "centre_eV": -3.54, "lower_mark_eV": -3.8, "upper_mark_eV": -3.3}, "N 2p": {"electrons_per_atom": 4.9, "centre_eV": -0.9, "lower_mark_eV": -1.6, "upper_mark_eV": -0.4}}, "shares_within_0.3_eV_of_the_valence_band_top_percent": {"N 2p": 83, "Au 5d": 1, "the rest": 16}, "shares_within_0.3_eV_of_the_conduction_band_bottom_percent": {"N 2p": 13, "the rest": 86}, "shares_of_the_highest_filled_state_percent": {"N 2p": 56, "the rest": 44}, "shares_of_the_lowest_empty_state_percent": {"the rest": 100}}, "structure": {"cell": {"a": 6.382, "b": 10.412, "c": 3.836}, "sites": [["Li", "2a", 0, 0, 0], ["Li", "4j", 0, 0.1914, 0.5], ["Li", "8p", 0.1908, 0.3449, 0], ["Au", "2c", 0.5, 0, 0.5], ["N", "4i", 0, 0.188, 0]], "relaxed_in": "r²SCAN", "starting_structure": "a calculated one from the Alexandria database"}, "ground_state": {"method": "r²SCAN", "program": "our DFT code", "energy_above_hull_meV_per_atom": 15, "magnetic_order": "none"}, "notes_on_the_results": {"notes": ["The rest of the states lies in shells that aren't named, such as most elements' outer s, or in no orbital, as between the atoms. At the conduction-band bottom and highest filled state it is so large that the named shells are a poor description. Most metals' empty p shells aren't projected on, so their neighbours' counts and shares take in part of that weight.", "The remaining notes are on the crystal's structure and ground state.", "In r²SCAN, a gap as narrow as this crystal's is often half the real one, or less."]}, "run_times": {"this_property": ["Our DFT code, r²SCAN single point with density of states (10 atoms, 288 k-points, 1,500-point k-mesh for the density of states): 20 s on 16 vCPUs (Intel Xeon)."]}}